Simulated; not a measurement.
{"step": "HF* → F* + H*", "covered_by": "F*, 28 in the cell, or 17.7 a nm²", "face": "MnP-type RhSi(011)", "about": "Part of a network of reactions for the thermal atomic layer deposition of RhSi on itself. The slab was cut from the crystal at rev-vdW-DF2's lattice (a = 5.570, b = 3.107, c = 6.393 Å), and is 7.0 Å thick, with its lowest 50% of atoms held and Si outermost. In rev-vdW-DF2 it had the lowest surface energy of 38 endings of 9 low-index faces that aren't polar, each in its smallest cell, at chemical potentials midway between those of the film's equilibria with its two neighbouring solids. In rev-vdW-DF2's tests of this slab with Cl, CO and an adatom, a finer k-mesh than the energies' moved an energy of adsorption by up to 0.02 eV (1.2%), and more held layers by 0.05 eV (3.8%), where the percentages are of those energies' mean size. The film is taken to be this form of the crystal, though it may grow in another, or be amorphous.", "method": "Plane-wave PAW DFT in our DFT code. rev-vdW-DF2 made the structures and vibrations, from starts that learned potentials proposed, and r²SCAN+rVV10, optB88-vdW and RPBE are single points on those structures. optB88-vdW is close kin to rev-vdW-DF2, so their agreement shows little. RPBE has no dispersion, so it binds large fragments too weakly, to the slab and to each other. A star marks what is adsorbed. Energies are electronic, with no zero-point energy unless they say so. PET-MAD ran with D3 dispersion. The slab is Rh48Si48, with its lowest 48 atoms held, in a cell of 1.58 nm² by 22.5 Å, with a dipole correction. Its k-mesh is 2×2 shifted for structures and 2×2 shifted for energies, which are extrapolated from a Gaussian smearing of 0.2 eV. Each energy had a search for lower electronic states. rev-vdW-DF2's also tested for a magnet, and the other methods have spin only where it found one. In a bond or a structure the slab's atoms are marked (s) and the layer's (l), and z is from the slab's highest atom under the layer alone. Atoms count as bonded within 1.22 times the sum of their covalent radii plus 0.1 Å, and hollows of different stacking aren't told apart. Wavenumbers are with the slab held still, so by the reduced mass the stretch of a bond to one of its atoms is too low, by up to about half where that atom is much the lighter. The layer is held still too, so the stretch of a heavy atom's bond to one of its light atoms can be several times too low. The layer's copies are spectators, and whatever the equation names is added to them. Every structure has that same count, which stay whole on the slab but are arranged anew, and its energy is taken against the layer alone, as its own search arranged it, which needn't be the lowest way. What is added can squeeze the spectators into the rest of a small cell, which can cost more than on a wide face at this coverage. Only a metal atom that is added, bare or in a complex, may bond to spectators, and not if one of its ligands is their like. Any other bond to one counts as another species, and so as another step. Whether such a layer would form, or last at a process's temperature, isn't tested here. Each reactant and product is at its lowest found, in a cell of its own with the whole layer.", "the_layer_alone_in_rev-vdW-DF2": {"copies_by_their_bonds": {"F to 1 Si": 18, "F to 1 Rh and 1 Si": 10}, "it_rebuilds_the_face": "It moves atoms of the slab by up to about 1.6 Å."}, "search": "The learned potential PET-MAD began 18 scans and 40 guesses with the bonds half made, tried tops in 64 further arrangements of the spectators, and refined the lowest. A further search put DFT's top on the clean face among the spectators. DFT tried only the lowest few paths, and a lower one may exist. Moves between sites, of the spectators too, are taken to be faster than the step.", "known_errors": ["Against 15 barriers of small molecules on Ru, Rh, Ir and NiAl, derived from measurements (three are those of functionals that match molecular beams, one of them RPBE), the mean absolute error was 0.41 eV (46% of the mean size) in rev-vdW-DF2, 0.50 (55%) in r²SCAN+rVV10, 0.35 (39%) in optB88-vdW and 0.16 (18%) in RPBE. On average rev-vdW-DF2 put the 7 from the gas 0.56 eV (77%) too low, the 5 splittings on the surface 0.29 eV (31%) too low and the 3 recombinations 0.28 eV (22%) too high. In rev-vdW-DF2, 29 differences between them of over 0.2 eV (0.87 on average) were 58% off, and 86% had the right sign. So rev-vdW-DF2 missed our pass mark (0.2 eV and 25%, with differences under 50% off and 85% right in sign). RPBE met it. Trends between faces are barely tested. No measured case had a halogen, a precursor or a large ligand, or was on Mo or a silicide.", "That check is of clean faces. Among spectators only two values were checked, water's binding among O on Ru and CO's barrier to burning among O on Rh (with 0.44 of a layer, against the measured 0.5), and the mean absolute error was 0.18 eV (20% of the mean size) in rev-vdW-DF2, 0.33 (37%) in r²SCAN+rVV10, 0.18 (21%) in optB88-vdW and 0.27 (30%) in RPBE. These are too few for a pass.", "A lower arrangement may exist. A fragment that is no step's reactant has seldom had such a start.", "Of 161 random states and tops on covered faces, a search twice as long from another seed found one lower by over 0.1 eV for 29 (18%), by 1.12 eV at most, and only a higher one for 25. It found one for 1 of the 2 that had none.", "In 14 random cases with no spin in the narrower cells, VASP's r²SCAN+rVV10 gave the saddles' heights over their two ends within 0.008 eV of this program's on average (1.0% of their mean size), and 0.04 eV at worst."], "outcome": "On the lowest proposed path DFT couldn't converge this step's saddle, so the barrier is only an estimate, which may be too high or too low. The top is no stationary point: DFT relaxed it with its reacting coordinates held where PET-MAD's path was highest, and with springs on any other bond within the adsorbate that was about to part. ", "top_above_the_free_molecule_eV": {"clean": {"rev-vdW-DF2": -0.19, "r²SCAN+rVV10": -0.25, "optB88-vdW": -0.16, "RPBE": 0.15}}, "in_rev-vdW-DF2": {"apart": {"H*": "H to 1 Rh"}, "at_the_top": {"bonds_to_the_slab_Å": {"F1–Rh(s)": [2.15], "H2–Rh(s)": [1.68]}, "bader_charge_e": -0.43, "bader_charges_e": {"F1": -0.64, "H2": 0.21}, "work_function_eV": {"the_layer_alone": 7.18, "with_it": 7.23}, "wavenumbers_cm-1": "331i 164 215 523 597 1163", "to_the_nearest_spectators_Å": ["F1–F(l) 2.59", "F1–F(l) 2.64", "F1–F(l) 2.68"], "structure_Å": "F1 0.00 0.00 -0.77; H2 -1.02 -0.91 -1.03; Rh(s) 0.75 1.60 -1.99; Rh(s) -1.84 -1.97 -2.05; F(l) 1.47 -2.05 -0.18; F(l) -2.34 1.06 -0.14; F(l) -1.19 -1.25 1.28"}}, "notes": ["HF* has no energy on this layer, as no calculation of it there had given one."], "doubts": ["Some of these results are doubtful; see the notes after them."], "notes_on_the_results": {"doubts": ["H*, with the layer, moves an atom of the slab by about 2.19 Å, so it doesn't simply lie on the face as that was cut.", "In rev-vdW-DF2 2 of 5 starts of H* didn't stay as they were. The lowest of those moved an atom of the surface by 4.3 Å, 3.86 eV below the given state, which may be short-lived.", "The top, with the layer, moves an atom of the slab by about 2.17 Å, so it doesn't simply lie on the face as that was cut."]}, "run_times": ["a search for a fragment's layers with the learned potential PET-MAD (128 atoms): 7,575 s on 16 vCPUs (AMD EPYC).", "anneals by molecular dynamics, and relaxations with a learned potential, and not DFT (124 atoms): 117 s on one shared H100.", "relaxations with a learned potential, and not DFT (124 atoms): 4 s on one shared H100.", "rev-vdW-DF2 relaxation of a slab in our DFT code, 3 runs (124 atoms): 152 to 315 s each on 16 vCPUs (AMD EPYC).", "rev-vdW-DF2 single point on a slab in our DFT code, with a search for lower electronic states, 5 runs (124 to 126 atoms): 38 to 659 s each on 16 vCPUs (AMD EPYC, Intel Xeon).", "a search for a fragment's poses with the learned potential PET-MAD (98 atoms): 181 s on 16 vCPUs (AMD EPYC).", "a search for a step's saddles with the learned potential PET-MAD, 3 runs (98 to 126 atoms): 1,117 to 1,782 s each on 16 vCPUs (AMD EPYC, Intel Xeon).", "a search for a fragment's poses among spectators with the learned potential PET-MAD (126 atoms): 3,732 s on 16 vCPUs (Intel Xeon).", "rev-vdW-DF2 search for a saddle and its ends in our DFT code, with the learned potential PET-MAD choosing the steps (126 atoms): 3,934 s on 16 vCPUs (Intel Xeon).", "r²SCAN+rVV10 single point on a slab in our DFT code, with a search for lower electronic states, 3 runs (124 to 126 atoms): 192 to 773 s each on 16 vCPUs (AMD EPYC, Intel Xeon).", "optB88-vdW single point on a slab in our DFT code, with a search for lower electronic states, 3 runs (124 to 126 atoms): 52 to 188 s each on 16 vCPUs (AMD EPYC, Intel Xeon).", "RPBE single point on a slab in our DFT code, with a search for lower electronic states, 3 runs (124 to 126 atoms): 43 to 69 s each on 16 vCPUs (AMD EPYC, Intel Xeon).", "rev-vdW-DF2 force constants of an adsorbate by finite differences in our DFT code (126 atoms): 302 s on 16 vCPUs (AMD EPYC)."]}